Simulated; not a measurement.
{"formula": "Y4PtS2", "space_group": "Cmcm", "property": "magnetic moments under pressure", "method": {"name": "r²SCAN, from cells of slightly less and more volume with the shape and atoms relaxed, at 0 K", "program": "dft", "known_error": "In our tests of r²SCAN on three strongly magnetic metals, the net moment's fall with pressure was within 12% of the measured one in two of them, but three times too small in YFe₂, and in 29 crystals whose d ln m/d ln V was 1 or more, another meta-GGA found no magnetic order in half, and typically differed by a factor of two in the rest."}, "notes": ["The values leave out spin–orbit coupling."], "caution": "The crystal's structure or ground state is in some doubt; see the notes after the results.", "values": {"log_moment_slope_with_log_volume": 1.8, "hydrostatic_bulk_modulus_GPa": 81.9}, "structure": {"cell": {"a": 3.829, "b": 12.783, "c": 13.631}, "sites": [["Y", "4a", 0, 0, 0], ["Y", "4c", 0, 0.4473, 0.25], ["Y", "8f", 0, 0.2821, 0.6246], ["Pt", "4c", 0, 0.1099, 0.25], ["S", "8f", 0, 0.3618, 0.0614]], "relaxed_in": "r²SCAN", "starting_structure": "a calculated one from the Alexandria database"}, "ground_state": {"method": "r²SCAN", "program": "dft", "energy_above_hull_meV_per_atom": 13, "magnetic_order": "ferromagnetic", "kind_of_order_is_decided_in_this_method": false}, "notes_on_the_results": {"notes": ["With 2% less and more volume (steps of 0.02 in ln V), and the shape and atoms relaxed, in the same magnetic order, the pressure changes by +1.71 and −1.56 GPa, which is a bulk modulus of 81.9 GPa. Each 1% of volume changes a by 0.28%, b by 0.36% and c by 0.36%.", "The integral of the spin density's size, which is 0.09 μB per atom, changes by −3.51% when squeezed and by +3.69% when stretched, so d ln m/d ln V is 1.80. The net moment changes by −0.018 and +0.021 μB per formula unit.", "The remaining notes are on the crystal's structure and ground state.", "The magnetic order is undecided, since the lowest states are too close to rank with confidence. DFT often gives a metal weak moments that the real one lacks, so this one's may not be real."]}, "run_times": {"this_property": ["r²SCAN relaxation in a fixed cell, 6 runs (14 atoms, 324 k-points, spin-polarised): from 82 s (2 steps) to 2.3 min (4 steps) on 16 vCPUs (Intel Xeon), summing to 11 min."]}}